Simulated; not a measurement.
{"formula": "WRu3Ga2", "space_group": "P4/mmm", "property": "plasma frequency and Fermi velocity", "method": {"name": "r²SCAN", "program": "The DFT code and BoltzTraP2 26.3.1", "known_error": "In our tests on 28 metals, its plasma frequencies missed the measured ones by 13% in the median and were mostly too high, most of all in the magnets Fe and FeSn, at 1.7 and 2.6 times the measured."}, "notes": ["BoltzTraP2 interpolated the bands from 528 irreducible k-points. The sums over the Fermi surface are at 300 K, without spin–orbit coupling. The plasma frequency is Drude's, unscreened. All electrons are taken to have one mean free path λ, which isn't calculated. Correlations that make electrons heavier are left out."], "values": {"plasma_frequency_eV": 4.99, "rms_fermi_velocity_1e5_m_per_s": 4.71, "resistivity_times_mean_free_path_1e-16_ohm_m2": 10.5, "lowest_plasma_frequency_eV": 2.91, "highest_plasma_frequency_eV": 5.75, "resistivity_times_mean_free_path_along_best_axis_1e-16_ohm_m2": 7.82, "resistivity_times_mean_free_path_along_worst_axis_1e-16_ohm_m2": 32.1}, "structure": {"cell": {"a": 3.032, "c": 9.106}, "sites": [["W", "1a", 0, 0, 0], ["Ru", "1d", 0.5, 0.5, 0.5], ["Ru", "2h", 0.5, 0.5, 0.1703], ["Ga", "2g", 0, 0, 0.3432]], "relaxed_in": "r²SCAN", "starting_structure": "a calculated one from the Alexandria database"}, "ground_state": {"method": "r²SCAN", "program": "dft", "energy_above_hull_meV_per_atom": 39, "magnetic_order": "none"}, "notes_on_the_results": {"notes": ["The plasma frequency is 5.75 eV in the ab plane and 2.91 along c, with a root mean square of 4.99. On their own k-mesh, these sums have 0.60 states per eV and atom at the Fermi level.", "The resistivity times λ is 7.82 × 10⁻¹⁶ Ω m² in the ab plane and 32.1 along c, with a harmonic mean of 10.5."]}, "run_times": {"this_property": ["r²SCAN single point with band energies, 4 runs (6 atoms, 486 k-points): from 10 s (bands at 98 k-points) to 22 s (bands at 320 k-points) on 4 vCPUs (AMD EPYC), summing to 67 s.", "r²SCAN single point with band energies (6 atoms, 486 k-points, bands at 528 k-points): 8 s on 16 vCPUs (AMD EPYC).", "BoltzTraP2, band interpolation and Boltzmann transport, 3 runs (6 atoms, 7 bands): from 10 s (528 irreducible k-points) to 12 s (98 irreducible k-points) on 4 vCPUs (Intel Xeon), summing to 33 s.", "Together these used 8.8 vCPU-minutes."]}}